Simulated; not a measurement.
{"formula": "BiScO3", "space_group": "R-3", "property": "phonon spectrum", "method": {"name": "harmonic phonons by finite displacements in r²SCAN", "program": "The DFT code for the forces and phonopy 4.13 for the interpolation, with our own scripts for the force constants and sums", "known_error": "In our tests of r²SCAN on insulators without moments, the highest optical frequency at Γ, without any longitudinal shift, was typically 1.3% from the measured one (91 crystals) and the entropy at 298 K 1.2% (62), with nine in ten within about 6 and 4%, but one soft polar mode was 30% too low."}, "notes": ["The force constants are from frozen waves at 4 distinct wavevectors, on a superlattice that is at least 11 Å across.", "The LO–TO splitting is from Born charges and ε∞ found by perturbation theory with r²SCAN.", "The optical frequencies at Γ are without the shift of the longitudinal modes.", "The sums over the modes are given whether or not the crystal survives to each temperature, and leave out anharmonicity and thermal expansion.", "An instability between the calculated wavevectors could be missed, as could a weak one to a uniform strain.", "The Debye temperature is that of a Debye spectrum with the same mean frequency, and can lie far from the usual one, which rests on the sound waves.", "The dispersion's lines are in the reciprocal axes of the conventional cell, and run from Γ up to the wave that doubles the primitive cell. A point with * is interpolated, which is least sure for the lowest branches, and can make a real mode imaginary. At ζ = 0 the longitudinal modes have their shift for that direction.", "Wavevectors q are in the reciprocal axes of the conventional cell.", "The vibrations are calculated without spin–orbit coupling, which can shift them with such heavy atoms.", "The remaining notes are on the crystal's structure and ground state.", "With spin–orbit coupling a gap in r²SCAN is usually too narrow, so it needn't be nearer the real one than the gap without."], "values": {"has_imaginary_modes": false, "highest_frequency_cm-1": 629, "optical_frequencies_at_gamma_cm-1": [98, 119, 119, 121, 121, 207, 226, 245, 259, 259, 296, 296, 302, 302, 321, 321, 321, 341, 364, 364, 424, 424, 436, 443, 443, 571, 575], "highest_longitudinal_frequency_at_gamma_cm-1": 629, "frequencies_at_zone_boundary_cm-1": {"q = (0, 1/2, 1)": [33, 66, 72, 93, 99, 114, 122, 142, 183, 206, 208, 236, 236, 262, 271, 290, 304, 318, 326, 349, 366, 397, 398, 418, 431, 456, 515, 536, 572, 575], "q = (1/2, 0, 1/2)": [39, 52, 70, 85, 100, 124, 150, 181, 216, 222, 223, 241, 245, 259, 267, 269, 309, 314, 315, 355, 377, 382, 398, 400, 415, 471, 524, 530, 581, 608], "q = (0, 0, 3/2)": [47, 47, 70, 118, 118, 122, 157, 166, 166, 210, 210, 230, 241, 241, 295, 295, 314, 314, 341, 341, 376, 376, 396, 396, 469, 473, 473, 542, 595, 596]}, "dispersion_cm-1": {"(ζ, 0, 0)": {"ζ = 0": [0, 0, 0, 98, 119, 121, 121, 175, 207, 226, 245, 259, 259, 296, 302, 302, 317, 321, 321, 341, 364, 364, 399, 424, 436, 443, 443, 571, 575, 610], "ζ = 3/4*": [38, 58, 71, 91, 122, 125, 147, 177, 184, 210, 218, 234, 251, 258, 275, 289, 294, 322, 339, 345, 374, 379, 382, 396, 455, 469, 498, 534, 581, 600], "ζ = 3/2": [33, 66, 72, 93, 99, 114, 122, 142, 183, 206, 208, 236, 236, 262, 271, 290, 304, 318, 326, 349, 366, 397, 398, 418, 431, 456, 515, 536, 572, 575]}, "(ζ, ζ, 0)": {"ζ = 0": [0, 0, 0, 98, 119, 121, 121, 175, 207, 226, 245, 259, 259, 296, 302, 302, 317, 321, 321, 341, 364, 364, 399, 424, 436, 443, 443, 571, 575, 610], "ζ = 1/3*": [33, 67, 71, 96, 102, 127, 162, 171, 183, 191, 209, 227, 257, 269, 285, 297, 302, 314, 327, 338, 353, 383, 395, 409, 418, 456, 529, 542, 576, 586], "ζ = 1/2": [33, 66, 72, 93, 99, 114, 122, 142, 183, 206, 208, 236, 236, 262, 271, 290, 304, 318, 326, 349, 366, 397, 398, 418, 431, 456, 515, 536, 572, 575]}, "(0, 0, ζ)": {"ζ = 0": [0, 0, 0, 98, 119, 119, 121, 121, 207, 245, 259, 259, 280, 296, 296, 302, 302, 321, 321, 333, 364, 364, 424, 424, 436, 443, 443, 525, 575, 629], "ζ = 3/4*": [39, 39, 64, 101, 118, 118, 139, 139, 185, 229, 229, 236, 278, 278, 287, 308, 308, 315, 330, 330, 376, 376, 395, 395, 450, 467, 467, 534, 581, 618], "ζ = 3/2": [47, 47, 70, 118, 118, 122, 157, 166, 166, 210, 210, 230, 241, 241, 295, 295, 314, 314, 341, 341, 376, 376, 396, 396, 469, 473, 473, 542, 595, 596]}}, "density_of_states": {"bin_width_cm-1": 40, "percent_of_modes": [3, 7, 8, 6, 7, 8, 10, 10, 9, 8, 6, 5, 2, 4, 6, 1]}, "mean_frequency_cm-1": 290, "mean_frequency_by_element_cm-1": {"Bi": 101, "Sc": 273, "O": 358}, "debye_temperature_of_the_mean_frequency_K": 556, "widest_gap_cm-1": 0, "zero_point_energy_meV_per_atom": 53.9, "vibrational_free_energy_meV_per_atom": {"50 K": 53, "100 K": 51, "200 K": 39, "298 K": 18, "600 K": -83, "1000 K": -275}, "vibrational_entropy_J_per_K_mol_atoms": {"50 K": 2.5, "100 K": 6.9, "200 K": 16.2, "298 K": 23.8, "600 K": 39.6, "1000 K": 51.9}, "isochoric_heat_capacity_J_per_K_mol_atoms": {"50 K": 4.0, "100 K": 9.5, "200 K": 17.3, "298 K": 20.7, "600 K": 23.7, "1000 K": 24.5}, "isochoric_specific_heat_at_298_K_J_per_g_K": 0.343, "mean_on_site_force_constant_N_per_m": {"Bi": 183, "Sc": 225, "O": 138}, "rms_displacement_along_one_axis_at_298_K_Å": {"Bi": 0.094, "Sc": 0.075, "O": 0.095}, "rms_displacement_along_one_axis_at_0_K_Å": {"Bi": 0.033, "Sc": 0.041, "O": 0.06}, "rms_displacement_by_axis_at_298_K_Å": {"Bi": {"c": 0.085, "perpendicular to c": 0.099}, "Sc": {"c": 0.082, "perpendicular to c": 0.071}, "O": {"c": 0.099, "perpendicular to c": 0.093}}}, "structure": {"cell": {"a": 5.714, "c": 14.603}, "sites": [["Bi", "6c", 0, 0, 0.1378], ["Sc", "6c", 0, 0, 0.3538], ["O", "18f", 0.0296, 0.4152, 0.9178]], "relaxed_in": "r²SCAN", "starting_structure": "a calculated one from the Alexandria database"}, "ground_state": {"method": "r²SCAN", "program": "dft", "energy_above_hull_meV_per_atom": 93, "magnetic_order": "none"}, "notes_on_the_results": {"notes": ["The zone's boundary is listed only where a wave doubles the cell. The softest mode there has 97% of its kinetic energy on Bi, and moves the atoms mostly perpendicular to c. Bi moves furthest.", "The spectrum has no gap wider than 6 cm⁻¹.", "The remaining notes are on the crystal's structure and ground state.", "Another structure of this formula, one from the Materials Project in space group C2/c, lies 68 meV per atom below the crystal.", "Without spin–orbit coupling, a wide gap in r²SCAN of an oxide of Bi is typically within about 10% of the measured edge of absorption."]}, "run_times": {"this_property": ["r²SCAN single point, 11 runs (10 atoms, 128 k-points): 14 to 35 s each on 4 vCPUs (Intel Xeon), summing to 5.8 min.", "r²SCAN single point, 37 runs (20 atoms, 64 k-points): 13 to 23 s each on 16 vCPUs (Intel Xeon), summing to 11 min.", "r²SCAN DFPT permittivity and Born charges with their ground state (10 atoms, 5×5×5 k-mesh, further k-points of its own for the field's response): 19 s on 16 vCPUs (Intel Xeon).", "phonopy, phonon spectrum and thermal properties from given force constants (10 atoms): 5 s on 4 vCPUs (AMD EPYC).", "phonopy, phonon density of states from given force constants (10 atoms): 4 s on 4 vCPUs (AMD EPYC).", "phonopy, phonon dispersion from given force constants (10 atoms): 1 s on 4 vCPUs (AMD EPYC).", "Together these used 3.3 vCPU-hours."]}}